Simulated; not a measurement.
{"formula": "Be2C", "space_group": "Fm-3m", "property": "point defect", "of": {"defect": "N on C's site"}, "method": {"name": "r²SCAN supercell at one k-point, searched from several starting structures in PBEsol, corrected for its size, and set against HSE06's band edges", "program": "VASP 6.6.1, with our DFT code for the band edges and the permittivity, and pydefect 0.10.1 for the correction"}, "notes": ["Charges from +1 to −1 were calculated, in a supercell of 108 atoms whose images lie 9.7 Å apart. There, at one mean-value k-point, away from Γ, VASP relaxed nine defect structures with PBEsol, and then, with r²SCAN, the best at each charge that the defect held. A relaxation stops, often at its first step in the second functional, once it is predicted to gain under 4 meV more in the first or 8 meV in the second, and that gain is counted. One that runs out of steps may have up to 50 meV left. The size correction (after Kumagai and Oba) uses a static permittivity of 14.5.", "Aligned by the mean electrostatic potential, HSE06's valence-band top lies 0.45 eV below r²SCAN's, and its conduction-band bottom 0.06 eV below r²SCAN's, whose gap is 1.52 eV with the supercell's settings. Unless it is said below, a deep level stays put while those edges move, so its depth changes by that edge's shift.", "N₂ is taken as no richer than at 1000 K and 1 bar, and all else is at 0 K.", "Only the nearest neighbours are listed, so longer bonds may be left out.", "The remaining notes are on the crystal's structure and ground state.", "The gap in r²SCAN is typically 20 to 30% too narrow, by our tests."], "caution": "Some of these results are doubtful; see the notes after them.", "structure": {"cell": {"a": 4.321}, "sites": [["Be", "8c", 0.25, 0.25, 0.25], ["C", "4a", 0, 0, 0]], "relaxed_in": "r²SCAN", "starting_structure": "a measured one from the Crystallography Open Database"}, "values": {"host_band_gap_eV": 1.91, "stable_charges": [1, 0], "transition_levels": [{"charges": "+1/0", "above_valence_band_eV": 1.89, "below_conduction_band_eV": 0.02, "kind": "shallow donor"}], "formation_energy_with_fermi_level_at_valence_band_top_eV": {"+1": 0.19, "0": 2.09}, "formation_energy_with_fermi_level_in_mid_gap_eV": 1.15, "growth_for_these_energies": {"favours_the_defect": "most", "chemical_potentials_from_elements_at_0_K_eV": {"N": -3.05, "C": -0.87}, "in_equilibrium_with": ["elemental Be", "solid Be₃N₂ from the Materials Project"]}}, "ground_state": {"method": "r²SCAN", "program": "our DFT code", "energy_above_hull_meV_per_atom": 0, "magnetic_order": "none"}, "notes_on_the_results": {"notes": ["The level (+1/0) is shallow: no deeper state of its electron was found by a search that began in PBEsol, and a hydrogen-like model with a calculated band mass of 0.29 free-electron masses binds it by roughly 0.019 eV.", "At a charge of +1, it has 8 Be at 1.91 Å, where C had 8 Be at 1.87 Å.", "At a charge of −1 the extra electrons spread widely from each of the search's usual starting structures that settled in PBEsol, whose conduction band lies too low. So three distorted starting structures were relaxed again at a k-point where that band lies 0.92 eV higher. None gave a settled structure with those electrons localised in the gap. A DX centre isn't ruled out."], "on_the_method": {"known_error": "Twenty donors' levels were 0.15 eV from measured ones on average, but the seven deeper than 0.1 eV were 0.4 off and the worst 1.4; formation energies were 0.5 eV off for Schottky and Frenkel pairs, nearly all in halides, and a like calculation of neutral oxygen vacancies was 0.8 eV off."}}, "run_times": {"this_property": ["Our DFT code, r²SCAN single point (3 atoms, 432 k-points): 4 s on 4 vCPUs (AMD EPYC).", "Our DFT code, HSE06 single point with band energies (3 atoms, 432 k-points, bands at 1 k-point): 5 s on 16 vCPUs (AMD EPYC).", "Our DFT code, r²SCAN single point with band energies (3 atoms, 10×10×10 k-mesh, bands at 4 k-points): 4 s on 4 vCPUs (AMD EPYC).", "Our DFT code, r²SCAN DFPT Γ-point phonons, permittivity and Born charges with their ground state (3 atoms, 432 k-points, further k-points of its own for the field's response): 6 s on 4 vCPUs (AMD EPYC).", "pydefect, finite-size charge corrections, 8 runs: 2 s each on 4 vCPUs, summing to 16 s.", "Its runs, timed or not, include those on the perfect crystal, and any on an element, but not those behind its hull of competing phases."]}}